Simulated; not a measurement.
{"formula": "MgRh2Ir", "space_group": "Cmmm", "property": "relaxed structure and formation energy", "method": {"name": "r²SCAN", "program": "dft", "known_error": "On alloys and other crystals with few anions or none in our tests, it missed measured formation enthalpies by 0.05 eV per atom and volumes by 1.5% on average. Its competing phases and elements may have used any of our builds. Put on one zero, their energies agreed within 0.13 meV per atom in nine of ten, but about one magnetic run in fifty ended in another state."}, "notes": ["A learned potential took the relaxation's first steps, and DFT finished it. No distortion of lower symmetry was looked for, except any that an order of spins or orbitals brings, so the crystal may be unstable against one.", "The values with spin–orbit coupling rest on a further run, with no atom moved. All the others leave it out.", "The hull is built from a list of measured and predicted phases of these elements, in the same method. Most of those were relaxed by a learned potential and then loosely by DFT, which in a few left the potential's cell as it was.", "In our tests the cohesive energies of 22 transition metals missed by 0.4 eV per atom on average, and a compound carries its elements' errors in proportion.", "The states at the Fermi level are averaged over about 0.1 eV.", "The formation energy is relative to hcp Mg, fcc Rh and fcc Ir."], "values": {"formation_energy_eV_per_atom": -0.262, "energy_above_hull_meV_per_atom": 17, "cohesive_energy_eV_per_atom": 5.19, "band_gap_eV": 0.0, "states_at_fermi_level_per_eV_per_atom": 0.77, "unenhanced_sommerfeld_coefficient_mJ_per_K2_per_mol_of_atoms": 1.81, "density_g_per_cm3": 12.34, "volume_Å3_per_atom": 14.21, "magnetic_order": "none", "formation_energy_with_spin_orbit_eV_per_atom": -0.269, "band_gap_with_spin_orbit_eV": 0.0, "states_at_fermi_level_with_spin_orbit_per_eV_per_atom": 0.79, "dimensions_of_bonding": 3, "is_polar": false, "nearest_neighbours_Å": {"Mg–Rh": 2.71, "Rh–Ir": 2.71}, "neighbours": {"Mg": "8 Rh at 2.71 Å, 2 Ir at 2.74 Å and 2 Mg at 2.74 Å [cuboctahedron]", "Rh": "4 Mg at 2.71 Å, 4 Ir at 2.71 Å and 4 Rh at 2.74 Å [cuboctahedron]", "Ir": "8 Rh at 2.71 Å, 2 Mg at 2.74 Å and 2 Ir at 2.74 Å [cuboctahedron]"}, "lowest_mixture_of_other_formulas": [{"formula": "MgRh6Ir", "space_group": "Fm-3m", "share_of_atoms": 0.4, "formation_energy_eV_per_atom": -0.177, "structure_is_by_analogy": true}, {"formula": "MgRhIr2", "space_group": "Imm2", "share_of_atoms": 0.4, "formation_energy_eV_per_atom": -0.285, "structure_is_from": "OQMD"}, {"formula": "MgRh", "space_group": "Pm-3m", "share_of_atoms": 0.2, "formation_energy_eV_per_atom": -0.467, "structure_is_from": "the Materials Project"}], "energy_above_that_mixture_meV_per_atom": 17}, "structure": {"cell": {"a": 5.472, "b": 7.574, "c": 2.743}, "sites": [["Mg", "2a", 0, 0, 0], ["Rh", "4f", 0.25, 0.25, 0.5], ["Ir", "2b", 0.5, 0, 0]], "relaxed_in": "r²SCAN", "before_relaxation": {"source": "a calculated one from the Alexandria database", "space_group": "Cmmm", "cell": {"a": 5.507, "b": 7.653, "c": 2.774}, "sites": [["Mg", "2a", 0, 0, 0], ["Rh", "4f", 0.25, 0.25, 0.5], ["Ir", "2b", 0.5, 0, 0]]}}, "notes_on_the_results": {"notes": ["Learned potentials relaxed some other structures of this formula and put them higher, and DFT didn't calculate them, so one may still be lower. The nearest is in space group Imm2, and is estimated to lie about 10 meV per atom higher.", "The relaxed crystal is itself among the listed phases, one from Alexandria.", "No lower state came from starting with parallel or opposed spins."]}, "run_times": {"relaxation_and_ground_state": ["The learned potential PET-MAD, first guess at the structure, which DFT may not use (4 atoms): 16 s on 4 vCPUs (AMD EPYC).", "r²SCAN single point, 17 runs: from 4 s (4 atoms, 600 k-points, light settings) to 16 s (8 atoms, 320 k-points, spin-polarised, light settings) on 4 vCPUs (AMD EPYC), summing to 3.0 min.", "r²SCAN relaxation (4 atoms, 704 k-points, 6 steps): 13 s on 4 vCPUs (AMD EPYC).", "r²SCAN relaxation (4 atoms, 3,456 k-points, 5 steps): 13 s on 16 vCPUs (AMD EPYC).", "r²SCAN single point with band energies (4 atoms, 784 k-points, bands at 553 k-points): 12 s on 4 vCPUs (AMD EPYC).", "r²SCAN single point with density of states (4 atoms, 2,662 k-points): 27 s on 4 vCPUs (AMD EPYC).", "r²SCAN+SOC single point with density of states (4 atoms, 2,662 k-points): 20 s on 16 vCPUs (AMD EPYC).", "Together these used 25 vCPU-minutes."]}}